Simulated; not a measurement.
{"formula": "HfZr2Ge2", "space_group": "P4/mbm", "property": "optical response and colour of a metal", "method": {"name": "r²SCAN", "program": "dft", "known_error": "In our tests on 21 metals, its reflectance near 633 nm missed the measured one by 4 percentage points in the median, but by 19 to 28 in copper, TiN and AuAl₂, and in an earlier test by 38 in VN."}, "notes": ["The spectrum is that of independent particles, without local fields or spin–orbit coupling. The free electrons' damping isn't calculated, but taken as 0.1 eV. The transitions between bands are smeared by 0.1 eV, and their lifetimes, which would smooth peaks and dips, are left out.", "A reflectance is a flat surface's at normal incidence, and the colour is that of its mirror reflection in daylight. They and ε are means over polarisations. The film is free-standing and has that mean ε, and the sunlight is AM1.5G. The sphere is far smaller than the wavelength, and a value for a range is a mean over photon energy.", "The lowest plasmon is taken as the first energy at which ε₁ rises through zero with an ε₂ under 2, or under 5 if that zero is sharp. The strongest peak of energy loss can lie far higher. Over 8 eV ε₁ often grazes zero, so the plasmon can be many eV wide, and another zero could have counted. Its energy hasn't been tested against measurement."], "structure": {"cell": {"a": 7.166, "c": 3.75}, "sites": [["Hf", "2a", 0, 0, 0], ["Zr", "4h", 0.17, 0.67, 0.5], ["Ge", "4g", 0.3696, 0.8696, 0]], "relaxed_in": "r²SCAN", "starting_structure": "a calculated one from the Alexandria database"}, "values": {"unscreened_plasma_energy_of_free_electrons_eV": 3.24, "least_unscreened_plasma_energy_over_polarisations_eV": 3.04, "polarisation_of_plasmon_and_onset": "along c", "lowest_plasmon_eV": 18.05, "interband_onset_eV": null, "reflectance_percent": {"450 nm": 43, "550 nm": 48, "633 nm": 46, "650 nm": 46}, "permittivity_at_633_nm": {"ε1": 7.1, "ε2": 16}, "interband_ε2": {"0.5 eV": 44, "0.75 eV": 39, "1 eV": 28, "1.25 eV": 19, "1.5 eV": 19, "2 eV": 17, "3 eV": 14, "5 eV": 12}, "colour_CIELAB": {"L*": 74, "a*": -2, "b*": 4, "C*": 5}, "sunlight_absorbed_by_an_opaque_piece_percent": 49, "daylight_through_a_10_nm_film_percent": 26, "width_of_hyperbolic_range_eV": 0.0, "absorption_of_a_small_sphere_in_water_um2_per_um3": {"400 to 700 nm": 13, "700 to 1350 nm": 6.1}, "mean_interband_ε2_from_800_to_2500_nm": 28}, "ground_state": {"method": "r²SCAN", "program": "dft", "energy_above_hull_meV_per_atom": 0, "magnetic_order": "none"}, "notes_on_the_results": {"notes": ["The free electrons' plasma energy is 3.24 eV (3.0 across c and 3.6 along c). The plasmon is given for light polarised along c, where the crystal conducts best. That polarisation's ε₁ first rises through zero at 1.13 eV, but with an ε₂ of 18 that is too damped to count as a plasmon. The lowest zero that is sharp, or has little loss, is the plasmon at 18.05 eV.", "Up to 8 eV, the mean ε₂ of the transitions between bands has a local peak of 12 at 6.3 eV. For light polarised along c, the ε₂ of the transitions between bands is already over 1 at 0.3 eV, the lowest energy that is looked at, so no onset is given. A clear window, in which it stays under 1 just above the plasmon, is looked for only where the plasmon lies under 5 eV.", "The absorption of a small sphere of it in water has no strong, clear peak between 0.5 and 5 eV, but rises to 36 μm² per μm³ by 5 eV. The sphere's plasmon needs ε₁ near −3.5 and a small ε₂.", "From 5.10 eV to 5.76 eV, ε₁ is negative for one polarisation and positive for another, and that is the widest of several such stretches. But to count as hyperbolic it has to be larger in size than ε₂ in both, and no such range is 0.05 eV wide. Within that stretch it comes nearest at 5.24 eV, where ε is 1.1 + 11i across c and −1.1 + 12i along c."]}, "run_times": {"this_property": ["r²SCAN single point with independent-particle optics (10 atoms, 300 k-points, 150-point k-mesh for the optics, 166 bands, k·p interpolation between the k-points): 74 s on 4 vCPUs (AMD EPYC)."]}}